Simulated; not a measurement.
{"formula": "KBa4Bi3O", "space_group": "I4/mcm", "property": "lattice thermal conductivity", "of": {"temperature_K": 300}, "method": {"name": "the phonons' Boltzmann equation with three-phonon, four-phonon and isotope scattering, and wave-like tunnelling between branches, on forces from r²SCAN+rVV10", "program": "The DFT code, phono3py 4.13 and FourPhonon 1.3, with our own scripts for the force constants", "known_error": "In our test of r²SCAN near 300 K on 44 crystals that are bonded in three dimensions, it lay typically 13% above single crystals' measured values and 50% above polycrystals', and one in ten was off by a factor of 2."}, "notes": ["The conductivity is a mean over directions, for the perfect lattice as it is at 0 K, whether or not that survives to this temperature.", "The force constants were fitted to the forces in 66 randomly displaced supercells, with Born charges found by perturbation theory with r²SCAN.", "The strongest bonds set the cubic forces' share, which says little of a loosely held atom.", "The carriers' medians are weighted by the heat that each mode carries, and that of the free path needn't be the product of the other two. These medians follow whichever modes still carry the heat, so more scattering can raise them.", "Branches are counted from the lowest at each wavevector.", "The phonons' mesh has 490 wavevectors, and a listed mode's share of the heat is that of all its equivalent wavevectors together. The modes nearest Γ also stand for the longer waves that the mesh misses, so their shares, and those of the lowest frequencies, depend on the mesh.", "Tunnelling between branches is in the conductivity, and is left out of the shares of the heat and of the medians.", "An element's sites are numbered in the order in which the structure lists them.", "Wavevectors q are in the reciprocal axes of the conventional cell.", "The vibrations are calculated without spin–orbit coupling, which can shift them with such heavy atoms.", "The remaining notes are on the crystal's structure and ground state.", "Without spin–orbit coupling, the gap in r²SCAN+rVV10 of a compound of Pb, Bi or Po can be far wider than the real one, as it is in PbTe and Bi₂Te₃.", "With spin–orbit coupling a gap in r²SCAN+rVV10 is usually too narrow, so it needn't be nearer the real one than the gap without."], "caution": "Some of these results are doubtful; see the notes after them.", "structure": {"cell": {"a": 8.984, "c": 16.712}, "sites": [["K", "4c", 0, 0, 0], ["Ba", "16l", 0.1563, 0.6563, 0.1555], ["Bi", "4a", 0, 0, 0.25], ["Bi", "8h", 0.3794, 0.8794, 0], ["O", "4b", 0, 0.5, 0.25]], "relaxed_in": "r²SCAN+rVV10", "starting_structure": "a measured one from the Crystallography Open Database"}, "values": {"conductivity_W_per_m_K": 1.0, "conductivity_by_axis_W_per_m_K": {"a": 0.99, "b": 0.99, "c": 1.1}, "isotopically_pure_conductivity_W_per_m_K": 1.0, "conductivity_in_100_nm_grains_W_per_m_K": 0.74, "conductivity_by_axis_within_one_100_nm_grain_W_per_m_K": {"a": 0.74, "b": 0.74, "c": 0.75}, "frequency_below_which_heat_is_carried_in_100_nm_grains_cm-1": {"50%": 30, "90%": 121}, "percent_of_heat_by_the_lowest_three_branches_in_100_nm_grains": 61, "lattice_thermal_diffusivity_mm2_per_s": 0.94, "isochoric_heat_capacity_MJ_per_m3_K": 1.08, "heat_carriers": {"median_free_path_nm": 28, "median_speed_km_per_s": 1.6, "median_lifetime_ps": 16, "percent_of_heat_capacity_that_carries_half_the_heat": 0.89}, "frequency_below_which_heat_is_carried_cm-1": {"50%": 24, "90%": 87}, "percent_of_heat_by_frequency_cm-1": {"0 to 50": 81, "50 to 100": 10, "100 to 150": 2, "150 to 200": 0, "200 to 250": 0, "250 to 300": 5, "over 300": 2}, "percent_of_heat_by_branch": {"1": 23, "2": 25, "3": 24, "4": 3, "5": 1, "6": 1, "7 to 54": 24}, "modes_that_carry_the_most_heat": [{"branch": 3, "at": "q = (1/7, 0, 1/5)", "equivalent_wavevectors": 8, "frequency_cm-1": 19, "speed_km_per_s": 2.8, "lifetime_ps": 32, "percent_of_heat": 4.3}, {"branch": 3, "at": "q = (1/7, 0, 0)", "equivalent_wavevectors": 4, "frequency_cm-1": 15, "speed_km_per_s": 2.8, "lifetime_ps": 43, "percent_of_heat": 3.8}, {"branch": 3, "at": "q = (0, 0, 1/5)", "equivalent_wavevectors": 2, "frequency_cm-1": 11, "speed_km_per_s": 2.7, "lifetime_ps": 110, "percent_of_heat": 3.0}, {"branch": 2, "at": "q = (1/7, 0, 0)", "equivalent_wavevectors": 4, "frequency_cm-1": 10, "speed_km_per_s": 1.8, "lifetime_ps": 82, "percent_of_heat": 2.9}, {"branch": 1, "at": "q = (1/7, 0, 1/5)", "equivalent_wavevectors": 8, "frequency_cm-1": 11, "speed_km_per_s": 1.6, "lifetime_ps": 61, "percent_of_heat": 2.7}, {"branch": 2, "at": "q = (1/7, 0, 1/5)", "equivalent_wavevectors": 8, "frequency_cm-1": 11, "speed_km_per_s": 1.7, "lifetime_ps": 51, "percent_of_heat": 2.5}, {"branch": 3, "at": "q = (1/7, 1/7, 1/5)", "equivalent_wavevectors": 8, "frequency_cm-1": 24, "speed_km_per_s": 2.7, "lifetime_ps": 20, "percent_of_heat": 2.2}, {"branch": 1, "at": "q = (1/7, 0, 0)", "equivalent_wavevectors": 4, "frequency_cm-1": 8, "speed_km_per_s": 1.6, "lifetime_ps": 77, "percent_of_heat": 2.2}], "heat_capacity_weighted_anharmonic_linewidth_percent_of_frequency": 1.7, "cubic_forces_at_classical_thermal_displacements_percent_of_harmonic": 22, "four_phonon_percent_of_heat_carrying_phonons_scattering": 15, "tunnelling_percent_of_conductivity": 9}, "ground_state": {"method": "r²SCAN+rVV10", "program": "dft", "energy_above_hull_meV_per_atom": 0, "magnetic_order": "none"}, "notes_on_the_results": {"notes": ["The conductivity would be 33% higher without four-phonon scattering, and unchanged in the relaxation-time approximation. The rise without four-phonon scattering is more than those collisions' share suggests, partly since it rests on modes with little other scattering, which are sampled coarsely.", "Our own correction for the longest sound waves, which phono3py's mesh samples poorly, gives 11% of the conductivity.", "The grains' walls are taken to scatter every phonon. The conductivity in grains includes 0.09 W/(m K) of tunnelling, which was calculated again with the walls' scattering added to the modes' widths. The values by axis within one grain include tunnelling.", "Tunnelling isn't calculated again for the mean values without four-phonon scattering and with one isotope of each element, but is held at 0.09 W/(m K).", "By the fitted force constants, the lowest optical mode at Γ is 41 cm⁻¹, moving the atoms mostly perpendicular to c, with 73% of its kinetic energy on Bi (71% on Bi2) and 25% on Ba; and the lowest mode of the waves that double the cell, at q = (1/2, 0, 1/2), is 31 cm⁻¹, with 57% of its kinetic energy on Bi (35% on Bi2 and 22% on Bi1) and 40% on Ba. Under 40 cm⁻¹ the fit can be off by tens of cm⁻¹, and can hide a weak instability. A mode can be low because its atoms are heavy, so these shares needn't show which atom is held most loosely.", "A separate calculation of its harmonic spectrum, by frozen waves, found no imaginary mode at its own wavevectors."]}, "run_times": {"this_property": ["Drawing of randomly displaced supercells: 1 s on 4 vCPUs (AMD EPYC).", "r²SCAN+rVV10 single point, 70 runs: from 10 s (54 atoms, 2 k-points) to 2.0 min (90 atoms, 12 k-points) on 16 vCPUs (AMD EPYC), summing to 30 min.", "r²SCAN DFPT permittivity and Born charges with their ground state (18 atoms, 32 k-points, further k-points of its own for the field's response): 79 s on 16 vCPUs (AMD EPYC).", "phono3py and FourPhonon, phonon Boltzmann transport with three-phonon scattering and randomly sampled four-phonon processes, after a fit of force constants to given forces (18 atoms, 490 three-phonon q-points): 5.5 min on 16 vCPUs (AMD EPYC).", "Together these used 10 vCPU-hours."]}}